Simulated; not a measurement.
{"formula": "Ac2Ni2Br", "space_group": "R-3m", "property": "electric field gradients and quadrupole couplings", "method": {"name": "r²SCAN+rVV10", "program": "our DFT code", "known_error": "In our tests on 74 crystals, 83 quadrupole couplings of various elements lay typically 10% from the measured ones, and within 25% four times in five, though small ones can be far off."}, "notes": ["The gradients are for atoms at rest. Vzz is the tensor's principal value of largest size. A coupling is the size of eQVzz/h, for the isotope's tabulated quadrupole moment Q (Stone, IAEA, INDC(NDS)-0833, 2021).", "The gradient at Ni is less sure than the known error says. In our repeats of gradients over 0.3 × 10²¹ V/m² that passed our other checks, our DFT code's and VASP's sizes differed by over a quarter at 17 of 48 sites of Ni and 12 of 44 of Ir, against 4% of all others.", "We haven't compared a gradient at Ac with measurement, so the known error doesn't cover it.", "The values leave out spin–orbit coupling."], "caution": "Some of these results are doubtful; see the notes after them.", "values": {"sites": {"Ac": {"Vzz_1e21_V_per_m2": -6.5, "asymmetry": 0.0}, "Ni": {"Vzz_1e21_V_per_m2": 3.34, "asymmetry": 0.0, "isotope": "61Ni", "quadrupole_coupling_size_MHz": 13.1, "highest_NQR_line_MHz": 6.55}, "Br": {"Vzz_1e21_V_per_m2": 4.01, "asymmetry": 0.0, "Vzz_axis": "along c", "isotope": "79Br", "quadrupole_coupling_size_MHz": 29.9, "highest_NQR_line_MHz": 15.0}}}, "structure": {"cell": {"a": 4.15, "c": 26.556}, "sites": [["Ac", "6c", 0, 0, 0.4274], ["Ni", "6c", 0, 0, 0.1667], ["Br", "3a", 0, 0, 0]], "relaxed_in": "r²SCAN+rVV10", "starting_structure": "a guess, made by putting other elements into another crystal's structure, and relaxing or resizing it with learned potentials"}, "ground_state": {"method": "r²SCAN+rVV10", "program": "our DFT code", "energy_above_hull_meV_per_atom": 0, "magnetic_order": "none"}, "notes_on_the_results": {"notes": ["By Löwdin's projections, Br's p orbital along the axis of Vzz holds 1.72 electrons, and the two across it 1.78 each on average. These counts move charge from anions to cations, so they compare only between sites with like neighbours, and to about 0.03 electron. In our tests an imbalance of under 0.2 electron followed the gradient poorly.", "At Ac and Ni, a coarser mesh of k-points may change the gradient by up to a quarter, or by 0.04 × 10²¹ V/m² where it is small."]}, "run_times": {"this_property": ["Our DFT code, r²SCAN+rVV10 single point with electric field gradients (5 atoms, 3,200 k-points): 24 s on 16 vCPUs (Intel Xeon).", "Our DFT code, r²SCAN+rVV10 single point with electric field gradients (5 atoms, 1,350 k-points): 47 s on 4 vCPUs (Intel Xeon).", "Our DFT code, r²SCAN+rVV10 single point (5 atoms, 722 k-points): 42 s on 4 vCPUs (Intel Xeon).", "Together these used 12 vCPU-minutes."]}}